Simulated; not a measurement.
{"formula": "In2O3", "crystal": "In2O3", "space_group": "Ia-3", "property": "how much a point defect lowers the lattice thermal conductivity", "of": {"defect": "Ir on In's site", "site": "8a (0, 0, 0)", "charge": 1, "unpaired_electrons": 1, "guest's_distance_from_that_site_in_r²SCAN_Å": 0.0, "masses_amu": {"Ir": 192.2, "In": 114.8}, "1e20_per_cm3_as_percent_of_the_atoms": 0.13}, "series": ["Defects on In's site in In2O3, at a charge of +1, as scatterers of heat", "Ir on In's site in In2O3, at each charge, as a scatterer of heat", "Ir on In's site in different crystals, at a charge of +1, as a scatterer of heat"], "method": {"programs": "VASP 6.6.1 for the forces, phono3py 4.13 for three-phonon scattering and the Boltzmann equation, FourPhonon 1.3 for four-phonon scattering, and our own scripts for the sum over the three lowest branches, isotope scattering (by Tamura's formula), relaxations, force constants and T-matrix", "steps": ["The defect's spin and starting structure were taken from a separate search of ours in VASP, among several structures. By that search's energies in r²SCAN, set against HSE06's band edges, this is its stable charge for Fermi levels from 1.34 to 2.22 eV above the valence-band top, in a gap of 2.61 eV.", "It was relaxed in r²SCAN in supercells of 80 and 160 sites, and from r²SCAN's structure in HSE06 and in PBEsol in 80, each at that method's own lattice constants, in a uniform background charge, with its spin held. Its distances and stretching constants are given for the large supercell in r²SCAN, and for the small one in the other two. ", "In each of those, force constants were calculated for the guest and its first neighbours, and for any far-moved or spin-bearing atoms and their neighbours, by moves of ±0.02 Å, with symmetry used for equivalent atoms. In r²SCAN's small supercell that was done for the nearest 13 atoms, out to about the second neighbours, and every method takes the outer ones' part from there. HSE06 and PBEsol take the change from the small supercell to the large one from r²SCAN. Further out, to about 9 Å, the change in the force constants comes from the defect's strain and the pure crystal's third-order constants.", "Each phonon's rate of scattering is the T-matrix's, which holds to all orders for one defect in an endless crystal (after Mingo and others, 2010). It's averaged over the defect's orientations, multiplied by the concentration, and added to the phonon's other rates. A rate that is given for a frequency is a weighted mean over the phonons within about 12% of it, each scaled to it as the fourth power (or within about 20% and as the square, for the pure crystal's). So near a sharp resonance it can be far from the rate at that very frequency. Mass and bonds interfere, so their separate parts don't add up to the whole. A resonance here is a frequency at which one scattering channel's phase shift rises through an odd multiple of π/2, where that channel scatters as strongly as it can. It may be sharp or very broad, and is counted only if the shift goes on by at least 0.1π before it falls back. The shifts are found with the crystal's spectrum smoothed over about 0.2% of its highest frequency, so a resonance that needs a sharper feature of that spectrum, such as a flat band's edge, isn't counted. In 200 tests on coarser grids of frequencies and wavevectors, 96% gave the same result within 3%. In the others the lowest resonance moved by up to 60%, or was found on only one grid.", "The pure crystal was relaxed in each method, at 0 K and with no thermal expansion. HSE06's was relaxed in r²SCAN with the hybrid's change in the forces and stress added, as found in a supercell of 80 atoms.", "Its harmonic force constants come from moving each atom by ±0.02 Å, in r²SCAN in a supercell of 160 atoms. HSE06's and PBEsol's are those, plus the method's own difference from r²SCAN in 80 atoms. Each supercell has one k-point, away from Γ, and a cutoff of 420 eV. The dipoles' long-range part has VASP's Born charges in PBEsol, and the electronic permittivity in r²SCAN from our DFT code. It's multiplied by 1.06 in HSE06 and 0.88 in PBEsol, as fitted to their distant force constants.", "Its third- and fourth-order constants were fitted to the forces in small, randomly shaken supercells, in r²SCAN and in PBEsol. HSE06 has no fit of its own. It takes r²SCAN's, with the third order multiplied by 1.03, the ratio of the two methods' cubic forces in one shaken supercell.", "The conductivity is the lattice's alone, with three-phonon, four-phonon and natural isotope scattering, and is a mean over directions unless one is named. Relaxation times were summed over a mesh of 343 wavevectors, except in the three lowest branches, which our own script summed over 6,000 distinct ones that crowd towards Γ. There the three- and four-phonon rates are interpolated, with the three-phonon ones near Γ calculated on meshes two and four times as fine. For longer waves than were calculated, both are taken to fall as the square of the frequency. What the full solution of the Boltzmann equation adds to the relaxation times' result was taken from a mesh of 125 wavevectors, and the tunnelling between branches was added."], "known_error": "This method missed our pass mark against measurements at 300 K. For 11 impurities that give few free carriers, r²SCAN's added thermal resistivity is typically off by a factor of 1.6, either way, where the mark was 1.5. The worst three are off by 2.5 to 3, and the conductivity itself typically by 22%. Of 21 pairs of their samples that differ clearly, 15 are in the right order. A twelfth impurity gave no result. No oxide is in that check. It's much worse for dopants that give free carriers. For five in Si, 3C-SiC and GaN, the measured added resistivity is typically four times r²SCAN's, and can be far more, probably because the carriers' own scattering is left out. So these values aren't those of a crystal with that many free carriers. The change in the force constants is cut off beyond the nearest atoms, in every method alike. Against r²SCAN's own forces for a frozen sound wave, on ten dopants, that put the bonds' part of the scattering off by about 10% in the middle of the acoustic band, and by a typical factor of 1.5 (2.7 at worst) at the lowest frequencies tested, either way. Against published calculations of 12 defects, r²SCAN's added resistivity is within 40% for nine. For three shallow dopants it's about two to four times smaller than theirs, which we haven't explained."}, "results": {"r²SCAN": {"mean_conductivity_at_300_K_without_free_carriers_W_per_m_K": {"pure": 12.9, "1e17 per cm³": 12.9, "1e18 per cm³": 12.9, "1e19 per cm³": 12.8, "1e20 per cm³": 12.1, "1e21 per cm³": 8.89}, "defects_per_cm3_that_lower_it_by": {"a tenth": 1.9e+20, "half": "over 1e21"}, "with_1e20_defects_per_cm3": {"fall_at_300_K_percent": 5.7, "added_thermal_resistivity_at_300_K_m_K_per_kW": 4.7, "conductivity_at_300_K_with_part_of_the_scattering_W_per_m_K": {"the change of mass alone": 12.0, "the change of the bonds alone": 12.3}, "other_conductivities_W_per_m_K": {"at 200 K": {"pure": 22.4, "with_defects": 20.1}, "at 400 K": {"pure": 9.29, "with_defects": 8.93}, "at 600 K": {"pure": 6.12, "with_defects": 5.98}, "with boundaries that limit free paths to 20 nm, at 300 K": {"pure": 3.85, "with_defects": 3.68}, "with boundaries that limit free paths to 100 nm, at 300 K": {"pure": 6.41, "with_defects": 6.04}, "with boundaries that limit free paths to 1000 nm, at 300 K": {"pure": 10.1, "with_defects": 9.52}}, "below_which_half_of_the_heat_is_carried_by_relaxation_times_at_300_K": {"frequency_THz": {"pure": 1.6}, "free_path_nm": {"pure": 140}}, "mean_scattering_rates_of_phonons_at_300_K_per_ns": {"0.5 THz": {"by_the_defects": 0.018, "by_their_mass_alone": 0.0074, "by_their_bonds_alone": 0.011, "in_the_pure_crystal": 4.0}, "1 THz": {"by_the_defects": 0.26, "by_their_mass_alone": 0.13, "by_their_bonds_alone": 0.16, "in_the_pure_crystal": 14}, "1.5 THz": {"by_the_defects": 1.3, "by_their_mass_alone": 0.87, "by_their_bonds_alone": 0.78, "in_the_pure_crystal": 30}, "2 THz": {"by_the_defects": 4.4, "by_their_mass_alone": 4.8, "by_their_bonds_alone": 2.6, "in_the_pure_crystal": 52}, "3 THz": {"by_the_defects": 17, "by_their_mass_alone": 33, "by_their_bonds_alone": 20, "in_the_pure_crystal": 110}, "4 THz": {"by_the_defects": 29, "by_their_mass_alone": 26, "by_their_bonds_alone": 34, "in_the_pure_crystal": 190}}}, "lowest_resonance": {"frequency_THz": 3.7}, "the_guest's_neighbours": [{"to": "4 O", "distance_Å": 2.02, "stretching_constant_eV_per_Å2": 8.7}, {"to": "2 O", "distance_Å": 2.08, "stretching_constant_eV_per_Å2": 8.1}], "In's_neighbours_in_the_pure_crystal": [{"to": "6 O", "distance_Å": 2.19, "stretching_constant_eV_per_Å2": 4.3}], "principal_stiffnesses_against_moving_that_atom_alone_eV_per_Å2": {"Ir": [27.9, 38.4, 40.4], "In in the pure crystal": [10.5, 19.1, 19.1]}}, "HSE06": {"mean_conductivity_at_300_K_without_free_carriers_W_per_m_K": {"pure": 12.3, "1e17 per cm³": 12.3, "1e18 per cm³": 12.3, "1e19 per cm³": 12.2, "1e20 per cm³": 11.7, "1e21 per cm³": 8.82}, "defects_per_cm3_that_lower_it_by": {"a tenth": 2.3e+20, "half": "over 1e21"}, "with_1e20_defects_per_cm3": {"fall_at_300_K_percent": 4.9, "added_thermal_resistivity_at_300_K_m_K_per_kW": 4.2, "conductivity_at_300_K_with_part_of_the_scattering_W_per_m_K": {"the change of mass alone": 11.5, "the change of the bonds alone": 11.8}, "other_conductivities_W_per_m_K": {"at 200 K": {"pure": 21.1, "with_defects": 19.3}, "at 400 K": {"pure": 8.93, "with_defects": 8.62}, "at 600 K": {"pure": 5.99, "with_defects": 5.87}, "with boundaries that limit free paths to 20 nm, at 300 K": {"pure": 3.85, "with_defects": 3.69}, "with boundaries that limit free paths to 100 nm, at 300 K": {"pure": 6.29, "with_defects": 5.97}, "with boundaries that limit free paths to 1000 nm, at 300 K": {"pure": 9.77, "with_defects": 9.25}}, "below_which_half_of_the_heat_is_carried_by_relaxation_times_at_300_K": {"frequency_THz": {"pure": 1.6}, "free_path_nm": {"pure": 130}}, "mean_scattering_rates_of_phonons_at_300_K_per_ns": {"0.5 THz": {"by_the_defects": 0.015, "by_their_mass_alone": 0.0069, "by_their_bonds_alone": 0.0088, "in_the_pure_crystal": 4.2}, "1 THz": {"by_the_defects": 0.22, "by_their_mass_alone": 0.12, "by_their_bonds_alone": 0.13, "in_the_pure_crystal": 14}, "1.5 THz": {"by_the_defects": 1.1, "by_their_mass_alone": 0.8, "by_their_bonds_alone": 0.65, "in_the_pure_crystal": 32}, "2 THz": {"by_the_defects": 3.6, "by_their_mass_alone": 4.3, "by_their_bonds_alone": 2.2, "in_the_pure_crystal": 55}, "3 THz": {"by_the_defects": 15, "by_their_mass_alone": 35, "by_their_bonds_alone": 18, "in_the_pure_crystal": 120}, "4 THz": {"by_the_defects": 33, "by_their_mass_alone": 25, "by_their_bonds_alone": 35, "in_the_pure_crystal": 210}}}, "lowest_resonance": {"frequency_THz": 3.8}, "the_guest's_neighbours": [{"to": "4 O", "distance_Å": 2.01, "stretching_constant_eV_per_Å2": 9.0}, {"to": "2 O", "distance_Å": 2.07, "stretching_constant_eV_per_Å2": 8.6}], "In's_neighbours_in_the_pure_crystal": [{"to": "6 O", "distance_Å": 2.18, "stretching_constant_eV_per_Å2": 4.2}], "principal_stiffnesses_against_moving_that_atom_alone_eV_per_Å2": {"Ir": [29.9, 40.3, 42.7], "In in the pure crystal": [10.6, 19.2, 19.2]}}, "PBEsol": {"no_result": "Relaxed in PBEsol, in the small supercell, its highest filled level lies only 0.08 eV below the lowest empty one of that spin. Its vibrations would then mix those levels, which force constants don't describe."}}, "agreement": "At 300 K, 1e20 of these defects per cm³ lower the mean conductivity by 5.7% in r²SCAN and 4.9% in HSE06. So the methods agree closely on the added resistivity, whose largest value is 1.11 times the smallest. Beside that of the In that it replaces, the guest's mean stiffness is 119% higher in r²SCAN and 131% higher in HSE06. In r²SCAN and HSE06 the change of mass alone scatters more than that of the bonds. The lowest resonance is at 3.7 THz in r²SCAN and 3.8 THz in HSE06.", "structure": {"host": {"cell_in_Å": {"r²SCAN": {"a": 10.176}, "HSE06": {"a": 10.151}, "PBEsol": {"a": 10.17}}, "sites_in_r²SCAN": [["In", "8a", 0.0, 0.0, 0.0], ["In", "24d", 0.2838, 0.0, 0.25], ["O", "48e", 0.0954, 0.1402, 0.6321]], "starting_structure": "a measured one from the Crystallography Open Database"}, "the_guest's_place_in_r²SCAN_as_fractions_of_the_cell": [0.0, 0.0, 0.0], "nearby_atoms_in_r²SCAN_in_Å_from_the_guest_with_x_along_a_and_y_in_the_plane_of_a_and_b": [["Ir", 0.0, 0.0, 0.0], ["O", 0.87, -1.33, -1.25], ["O", -0.87, 1.33, 1.25], ["O", -1.29, -1.29, 0.88], ["O", 1.29, 1.29, -0.88], ["O", -1.3, 0.92, -1.34], ["O", 1.3, -0.92, 1.34], ["In", 2.19, 0.02, -2.54], ["In", -2.19, -0.02, 2.54], ["In", -2.54, 2.2, 0.0], ["In", 2.54, -2.2, 0.0], ["In", 0.03, -2.55, 2.2], ["In", -0.03, 2.55, -2.2]]}, "notes": {"on all the methods": ["These values are for this defect alone, spread at random, with no clusters or precipitates. The higher concentrations may be far more than the crystal can dissolve.", "A charged defect comes with free carriers or with other defects that balance its charge, and their own scattering is left out, as is any heat that carriers conduct. For a shallow dopant, the free carriers can scatter more than the dopant does.", "The charge's pull on the ions is included only within the supercell. In 16 tests in r²SCAN, carrying it on to 11 Å by Coulomb's law typically raised the added resistivity by about 10% (from −4 to +21%), so it's probably a little low here, unless other charges screen that pull. The rates at the lowest frequencies typically rose by half, and at most nearly threefold, while some others fell. In 56 more tests it moved the lowest resonance by over 10% in about a tenth, and at most by a factor of two.", "Scattering by the defect's spin, or by its hopping between equivalent distortions, is left out.", "Spin–orbit coupling is left out.", "In r²SCAN, the added resistivity at 1e20 per cm³ changes by 2.9% without the finest mesh of wavevectors, by relaxation times, and by 9.4% if the second neighbours' own force constants come from the strain alone.", "The pure crystal's own force constants and scattering rates were calculated once beforehand, in 3,267 core-hours, which the runs below leave out.", "VASP prints its BRMIX warning once in a charged cell's first, rough run, since that starts from neutral atoms' density. That one is harmless."]}, "run_times": ["r²SCAN relaxation in VASP, 2 runs (80 to 160 atoms): 747 to 4,627 s each on 32 vCPUs (AMD EPYC).", "r²SCAN force constants in VASP, 8 runs (80 to 160 atoms): 1,174 to 7,703 s each on 32 vCPUs (AMD EPYC, Intel Xeon).", "the change in the force constants, and the supercell's stability, 3 runs: 2 s each on 4 vCPUs (Intel Xeon).", "the T-matrix, and the Boltzmann equation in phono3py, 2 runs: 290 to 297 s each on 16 vCPUs (Intel Xeon).", "the scattering's phase shifts, for any resonances, 2 runs: 90 s each on 16 vCPUs (AMD EPYC).", "HSE06 relaxation in VASP (80 atoms): 3,680 s on 32 vCPUs (Intel Xeon).", "HSE06 single point, with the orbitals' phases, in VASP (80 atoms): 1,365 s on 32 vCPUs (AMD EPYC).", "HSE06 force constants in VASP, 4 runs (80 atoms): 4,808 to 10,970 s each on 32 vCPUs (AMD EPYC, Intel Xeon).", "PBEsol relaxation in VASP (80 atoms): 570 s on 16 vCPUs (AMD EPYC)."]}